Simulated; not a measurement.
{"formula": "SrPdBi", "space_group": "P-6m2", "property": "optical response and colour of a metal", "method": {"name": "r²SCAN+rVV10", "program": "dft", "known_error": "In our tests on 21 metals, its reflectance near 633 nm missed the measured one by 4 percentage points in the median, but by 19 to 28 in copper, TiN and AuAl₂, and in an earlier test by 38 in VN."}, "notes": ["The spectrum is that of independent particles, without local fields or spin–orbit coupling. The free electrons' damping isn't calculated, but taken as 0.1 eV. The transitions between bands are smeared by 0.1 eV, and their lifetimes, which would smooth peaks and dips, are left out.", "A reflectance is a flat surface's at normal incidence, and the colour is that of its mirror reflection in daylight. They and ε are means over polarisations. The film is free-standing and has that mean ε, and the sunlight is AM1.5G. The sphere is far smaller than the wavelength, and a value for a range is a mean over photon energy. The dip is the lowest clear local minimum from 390 to 750 nm, and its place is only rough.", "The lowest plasmon is taken as the first energy at which ε₁ rises through zero with an ε₂ under 2, or under 5 if that zero is sharp. The strongest peak of energy loss can lie far higher."], "caution": "The crystal's structure or ground state is in some doubt; see the notes after the results.", "values": {"unscreened_plasma_energy_of_free_electrons_eV": 4.58, "least_unscreened_plasma_energy_over_polarisations_eV": 4.39, "polarisation_of_plasmon_and_onset": "along c", "lowest_plasmon_eV": 1.67, "interband_onset_eV": null, "width_of_clear_window_above_plasmon_eV": 0.52, "reflectance_percent": {"450 nm": 53, "550 nm": 39, "633 nm": 26, "650 nm": 23}, "permittivity_at_633_nm": {"ε1": 9.7, "ε2": 2.7}, "dip_in_reflectance": {"wavelength_nm": 730, "reflectance_percent": 10}, "interband_ε2": {"0.5 eV": 6.2, "0.75 eV": 22, "1 eV": 13, "1.25 eV": 1.6, "1.5 eV": 0.38, "2 eV": 3.4, "3 eV": 8.8, "5 eV": 5.6}, "colour_CIELAB": {"L*": 69, "a*": -8, "b*": -15, "C*": 18}, "sunlight_absorbed_by_an_opaque_piece_percent": 47, "daylight_through_a_10_nm_film_percent": 38, "width_of_hyperbolic_range_eV": 0.02, "absorption_of_a_small_sphere_in_water_um2_per_um3": {"400 to 700 nm": 14, "700 to 1350 nm": 20}, "mean_interband_ε2_from_800_to_2500_nm": 9.3}, "structure": {"cell": {"a": 4.737, "c": 4.226}, "sites": [["Sr", "1a", 0, 0, 0], ["Pd", "1d", "1/3", "2/3", 0.5], ["Bi", "1f", "2/3", "1/3", 0.5]], "relaxed_in": "r²SCAN+rVV10", "starting_structure": "a calculated one from the Alexandria database"}, "ground_state": {"method": "r²SCAN+rVV10", "program": "dft", "energy_above_hull_meV_per_atom": 24, "magnetic_order": "none"}, "notes_on_the_results": {"notes": ["The free electrons' plasma energy is 4.58 eV (4.4 across c and 4.9 along c). The plasmon is given for light polarised along c, where the crystal conducts best. With the transitions between bands, the lowest plasmon lies at 1.67 eV, where that polarisation's ε₁ rises through zero and ε₂, with the free electrons' part, is 0.83. By axis, the lowest plasmons are: 1.55 eV across c and 1.67 eV along c.", "Up to 8 eV, the mean ε₂ of the transitions between bands has local peaks of 24 at 0.8 eV, 19 at 2.6 eV, 6.9 at 4.2 eV and 6.3 at 6.7 eV. For light polarised along c, the ε₂ of the transitions between bands is already over 1 at 0.3 eV, the lowest energy that is looked at, so no onset is given. But it falls under 1 higher up. Counting only energies below 5 eV, it stays there longest from 0.89 eV, and that stretch ends at 2.19 eV. It stays under 1 from the plasmon up to 2.19 eV, which is a clear window of 0.52 eV.", "At 633 nm, by axis, ε is 12 + 3.6i across c and 4.3 + 0.90i along c. Depending on the polarisation, it reflects 32% across c and 13% along c, a contrast of 19 points.", "Between 0.5 and 5 eV, a small sphere of it in water absorbs with its most prominent peak at 1.44 eV, where its cross-section for each volume is 132 μm² per μm³ and ε is −3.6 + 1.1i for the polarisation that absorbs most. The sphere's plasmon needs ε₁ near −3.5 and a small ε₂.", "From 4.59 eV to 5.42 eV, ε₁ is negative for one polarisation and positive for another, and that is the widest of several such stretches. But to count as hyperbolic it has to be larger in size than ε₂ in both, and no such range is 0.05 eV wide. Within that stretch it comes nearest at 5.08 eV, where ε is −0.82 + 5.8i across c and 1.9 + 4.3i along c.", "The remaining notes are on the crystal's structure and ground state.", "The crystal lies 24 meV per atom above another structure of this formula, one built by analogy with a form of CaPdBi, in space group Pnma."]}, "run_times": {"this_property": ["r²SCAN+rVV10 single point with independent-particle optics (3 atoms, 810 k-points, 56 bands, k·p interpolation between the k-points): 34 s on 4 vCPUs (Intel Xeon)."]}}